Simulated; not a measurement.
{"formula": "FeSi", "space_group": "P2_13", "property": "dilute substitutional solute", "of": {"solute": "Au"}, "method": {"name": "r²SCAN supercell, relaxed in a fixed cell and corrected for its strain", "program": "dft", "known_error": "In pure non-magnetic metals, plain r²SCAN missed 22 measured heats of solution by 0.13 eV on average and up to 0.5, 32 changes of volume by 0.6 Å³ and up to 3.8, with transition metals' the worst, and 18 bindings with a vacancy by 0.07 eV and up to 0.2, and all three heats at saturation were 0.3 to 0.7 eV too high; no compound was checked; no magnet was checked in this functional."}, "notes": ["One atom of Au took the place of one of Fe or Si in an antiferromagnetic supercell of 80 atoms that repeats every 9.8 Å, and the atoms were relaxed in the fixed cell. Each of four unlike sites was calculated.", "The remaining notes are on the crystal's structure and ground state.", "r²SCAN can give a metal moments that are too large, or that the real one lacks, and can choose the wrong order."], "caution": "Some of these results are doubtful; see the notes after them.", "structure": {"cell": {"a": 4.445}, "sites": [["Fe", "4a", 0.1109, 0.1109, 0.1109], ["Si", "4a", 0.4052, 0.4052, 0.4052]], "relaxed_in": "r²SCAN", "starting_structure": "a calculated one from the Materials Project"}, "values": {"replaces": "Fe", "heat_of_solution_from_its_element_eV": 1.64, "chemical_potential_of_the_replaced_atom_for_that_heat_from_its_element_eV": -0.26, "heat_of_solution_at_saturation_eV": 1.64, "change_of_volume_Å3_per_solute_atom": 8.6}, "ground_state": {"method": "r²SCAN", "program": "dft", "energy_above_hull_meV_per_atom": 0, "magnetic_order": "antiferromagnetic", "kind_of_order_is_decided_in_this_method": false}, "notes_on_the_results": {"notes": ["Its heat of solution on Fe is 1.64 eV, counted from fcc Au (space group Fm-3m). That is for the growth of the host that favours the solute most, with a chemical potential, counted from the element at 0 K, of −0.26 eV for Fe, in equilibrium with solid FeSi₂ from the Materials Project. The heat would be 1.75 eV on Fe, 2.71 eV on Si and 2.91 eV on Si, in the growth that favours each. So those differences needn't be site preferences. The Au prefers the site of Fe to that of Si by 1.17 eV where the host is grown poorest in Fe, and the site of Fe to that of Si by 0.98 eV where it is poorest in Si. None of the compounds of Au that were calculated would form first in that growth, so the heat at saturation is the same. The higher the heat at saturation, the less dissolves.", "With the Au on Fe, relaxing moves the nearest atoms: 7 Si by 0.16 Å outwards on average; 2 Fe by 0.04 Å outwards. The Au ends 0.04 Å off the site, and as nearest neighbours has 7 Si at 2.43 to 2.65 Å and 6 Fe at 2.70 to 2.79 Å. By the cell's stress and the host's bulk modulus, each atom of Au would swell the crystal by 8.6 Å³, or 78% of a mean atom's volume. For the fixed cell's strain, 0.03 eV has been taken off its energy there. For a large misfit, larger cells changed the heats by up to 0.2 eV in our three tests, and may change them by more. The Au itself has next to no moment. The cell has a net moment of 0.57 μB.", "On Fe the Au would change the volume by +8.2 Å³, and has 7 Si at 2.44 to 2.62 Å and 6 Fe at 2.70 to 2.80 Å. On Si it would change the volume by +12.4 Å³, and has 7 Fe at 2.45 to 2.59 Å and 6 Si at 2.67 to 2.79 Å.", "With the Au on Si, a check fails. It changes the moments of atoms over 5.0 Å away by up to 0.5 μB, so the supercell has left the crystal's magnetic state. That bears only on a much dearer site's figure.", "No site between the atoms was calculated. Each cell was relaxed again after the Au had been pushed 0.3 Å off its place, so that no symmetry could hold it. That gained no more than 0.02 eV. A lower form may still have been missed. Zero-point motion and the entropy of vibrations are left out.", "The remaining notes are on the crystal's structure and ground state.", "The magnetic order is undecided, since the lowest states are too close to rank with confidence.", "In its magnetic order, a distortion strains the crystal by up to 1.5% and shifts atoms by up to 0.05 Å, which is averaged out in the structure that is given."]}, "run_times": {"this_property": ["Choice of a supercell: 2 s on 16 vCPUs (Intel Xeon).", "r²SCAN single point (16 atoms, 900 k-points, spin-polarised): 93 s on 16 vCPUs (AMD EPYC).", "r²SCAN single point, 6 runs (spin-polarised): from 78 s (16 atoms, 900 k-points) to 14 min (80 atoms, 180 k-points) on 16 vCPUs (AMD EPYC), summing to 58 min.", "r²SCAN relaxation in a fixed cell, 12 runs (80 atoms, 3×3×3 k-mesh, spin-polarised): from 3.5 min (5 steps) to 8.2 min (7 steps) on 16 vCPUs (AMD EPYC), summing to 65 min.", "Together these used 33 vCPU-hours.", "Its runs, timed or not, include those on the perfect crystal, but not any shared ones behind its elements' energies and its competing phases."]}}